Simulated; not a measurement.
{"material": "amorphous Ge₂₈Sb₁₆Te₂₉Se₂₇", "nominal_atomic_percent": {"Ge": 28.0, "Sb": 16.0, "Se": 27.0, "Te": 29.0}, "how_its_cells_were_made": "A learned potential (a NEP) cooled 6 melts of about 100 atoms (starting temperature 1200 K) at 0.7 K/ps, under 0.3 GPa, and another, PET-MAD, annealed them. VASP, in r²SCAN+rVV10 without spin, then relaxed each glass's atoms and volume at 0 K. The melts were cooled under a load, which was chosen to bring six trial glasses near their measured densities. So fast a quench leaves more disorder than a real glass has, and the composition may really crystallise or unmix.", "cell": "Number 5 of 6. One cell's values scatter about the glass's.", "atoms_in_the_cell": {"Ge": 28, "Sb": 16, "Se": 27, "Te": 29}, "structure": {"method": "A learned potential's quench, last relaxed in r²SCAN+rVV10 by our DFT code.", "cubic_cell_side_angstrom": 14.558, "positions_angstrom": {"Ge": [[10.9, 7.18, 6.76], [2.64, 6.6, 5.33], [5.69, 3.87, 1.43], [13.03, 6.01, 5.86], [4.38, 2.94, 12.42], [1.53, 4.8, 12.76], [3.45, 3.69, 4.0], [0.26, 13.86, 4.37], [11.04, 2.94, 8.42], [8.08, 11.02, 7.03], [4.07, 6.66, 11.42], [0.33, 8.77, 1.21], [9.27, 5.22, 6.78], [12.84, 3.85, 14.0], [9.91, 10.31, 5.11], [3.58, 12.26, 3.58], [0.3, 7.63, 5.38], [3.13, 10.03, 6.46], [4.31, 12.99, 7.32], [3.72, 0.59, 2.72], [7.89, 11.71, 13.59], [7.05, 12.0, 1.42], [0.87, 9.29, 11.97], [0.36, 3.19, 6.99], [1.78, 13.23, 7.2], [11.29, 10.21, 8.86], [9.23, 8.74, 11.86], [9.82, 0.29, 12.86]], "Sb": [[0.18, 9.85, 3.72], [11.07, 8.96, 1.15], [7.73, 6.18, 14.05], [5.91, 0.12, 9.89], [10.95, 13.54, 8.37], [9.11, 1.06, 9.13], [13.32, 13.97, 0.83], [4.18, 13.4, 13.52], [9.35, 3.01, 13.14], [6.83, 7.93, 5.35], [8.84, 1.06, 2.28], [6.23, 8.43, 0.59], [8.24, 1.27, 6.34], [1.28, 6.77, 8.92], [6.3, 4.55, 9.22], [13.59, 1.21, 10.96]], "Se": [[7.3, 13.62, 3.14], [9.28, 11.4, 9.33], [0.06, 6.4, 1.12], [13.19, 9.72, 14.37], [11.87, 10.21, 6.56], [10.78, 3.22, 0.71], [6.31, 6.74, 10.65], [7.8, 13.64, 12.17], [4.17, 7.79, 6.8], [13.7, 5.25, 8.13], [5.16, 12.1, 9.32], [10.04, 10.77, 13.25], [3.63, 5.93, 3.22], [3.11, 4.52, 10.68], [8.88, 4.77, 9.15], [7.77, 8.61, 7.64], [10.14, 6.94, 13.44], [3.5, 0.92, 0.31], [1.73, 0.65, 5.78], [0.04, 12.09, 6.01], [6.57, 2.76, 11.17], [4.66, 11.69, 1.38], [5.5, 2.47, 3.56], [1.93, 2.39, 2.79], [2.84, 9.69, 3.96], [0.56, 8.84, 7.45], [7.86, 9.83, 2.12]], "Te": [[6.05, 10.08, 12.74], [11.42, 8.11, 10.32], [11.83, 13.64, 11.66], [13.04, 1.14, 8.03], [0.9, 13.07, 9.7], [11.52, 11.08, 3.12], [3.35, 0.67, 11.25], [4.86, 1.01, 7.39], [9.71, 7.69, 4.38], [9.88, 13.65, 5.73], [11.89, 3.47, 11.34], [1.66, 12.04, 13.39], [13.62, 10.89, 10.03], [5.53, 11.56, 5.48], [12.77, 0.54, 3.38], [2.49, 9.39, 14.24], [7.73, 5.47, 2.22], [3.09, 8.88, 10.43], [3.06, 4.29, 6.54], [13.91, 3.92, 4.57], [6.84, 5.17, 5.84], [14.51, 6.69, 11.55], [10.35, 3.08, 5.63], [12.41, 6.7, 2.46], [14.48, 1.67, 14.13], [3.52, 6.34, 13.96], [1.15, 12.82, 2.16], [10.19, 13.77, 0.69], [7.1, 1.82, 0.19]]}}, "density": {"method": "The volume that VASP's r²SCAN+rVV10 gave after the learned potential's quench.", "known_error": "It was about 4% under the measured density in 32 chalcogenide glasses and films.", "g_per_cm3": 5.28}, "thermal_conductivity": {"method": "Calculated by the harmonic theory of Allen and Feldman, in r²SCAN+rVV10 without spin, by our plane-wave PAW DFT code. That relaxed the cell's atoms again at its volume, to 0.003 eV/Å, and found its force constants by perturbation theory, at 300 eV and Γ. They were interpolated to 4×4×4 wavevectors, with the long-ranged forces of the Born charges. A mode's diffusivity sums its couplings to the others by the heat flux, and we gave that sum's delta function a Gaussian's standard deviation of 0.33 meV, which is four spacings of the lower half of the modes. The modes have Bose–Einstein statistics, and the structure is frozen at every temperature. Anharmonicity, the long free paths of sound waves, any electrons' heat and a film's interfaces are left out.", "known_error": "It usually reads low, and it failed its check on changes. For about 35 chalcogenide glasses and films at room temperature, it gave a median of about 0.75 of the measured value, and 0.6 to 1.15 for eight in ten. Most bulk selenides read about 0.7, as did Ge₂Sb₂Te₅, the best-measured film, while one laboratory's films and two Te-rich glasses mostly read high. It followed the changes among bulk Ge–Ga–Se glasses, but among like tellurides it did worse than assuming none. Other temperatures are unchecked, and many such glasses soften or crystallise below 600 K.", "at_300_k_w_per_m_k": 0.154, "along_x_y_and_z_at_300_k_w_per_m_k": [0.162, 0.155, 0.143], "by_temperature_w_per_m_k": {"100 K": 0.141, "150 K": 0.149, "200 K": 0.151, "250 K": 0.153, "300 K": 0.154, "400 K": 0.154, "500 K": 0.155, "600 K": 0.155}}, "dielectric_response": {"method": "Perturbation theory in r²SCAN+rVV10 by our DFT code, on one shifted k-point, with the ions' part from the harmonic modes at Γ. One soft mode can dominate that part in a cell.", "known_error": "These weren't checked against measurements, and defect levels in a quenched cell's gap can inflate them. In 99 chalcogenide cells the electronic constant was a median 6% above that of a method in VASP, and the static one 9%. In this cell, the program warned that the k-points may be too few for this response.", "electronic_dielectric_constant": 14.4, "static_dielectric_constant": 26.7, "mean_born_charges_e": {"Ge": 2.24, "Sb": 2.62, "Se": -2.1, "Te": -1.66}}, "run_times": ["r²SCAN+rVV10 relaxation, perturbation theory with a field and Allen–Feldman sums in our DFT code (100 atoms): 1,048 s on 16 vCPUs (AMD EPYC)."]}